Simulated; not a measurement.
{"formula": "Sr2BiAmO6", "space_group": "P2_1/c", "property": "effective masses", "method": {"name": "r²SCAN without spin–orbit coupling or phonons, as the bare bands' conductivity masses, averaged over each edge's carriers at 300 K", "program": "The DFT code and BoltzTraP2 26.3.1", "known_error": "We have no test on magnets or on f bands, whose masses depend strongly on the functional."}, "notes": ["A carrier's mass is the harmonic mean over directions.", "The distance to the next band is the least at one k-point, among the states within 0.1 eV of the edge.", "The moments are held in their order, which a real crystal may have lost at 300 K. Another order, even of nearly the same energy, can halve or double a heavy mass.", "Values are capped at 50 mₑ. A heavier mass is only rough, and the interpolation's noise can make it far too light.", "In reality an actinide's 5f bands are much changed by spin–orbit coupling and by correlation, which are left out, so the figures for any edge that is made of them are only a rough guide.", "The remaining notes are on the crystal's structure and ground state.", "Nearly all the compounds of Am from which the hull is built are copies of like elements' compounds, so a missing competing phase is likelier than usual.", "A partly filled 5f shell has several states in r²SCAN, and a calculation can end in one that is up to 0.1 eV per atom above the lowest, with another gap and another ranking of the magnetic orders. In our tests against measurement, r²SCAN bound trivalent americium too weakly, by about 0.8 eV for each Am atom, and tetravalent by 0.4. So it can make americium divalent where it really isn't.", "The ground state's moments on americium are the spins alone, without the orbital moments that spin–orbit coupling brings. In trivalent americium, the usual kind, the orbital moment cancels the spin, so americium may really have no moment.", "r²SCAN puts the filled 5f levels of americium too high and the empty ones too low, so the real gap may be much wider than r²SCAN's, as it was by 1.5 to 2 eV in our tests of three dioxides.", "With spin–orbit coupling a gap in r²SCAN is usually too narrow, so it needn't be nearer the real one than the gap without.", "r²SCAN can choose the wrong magnetic order, or give one to a crystal that really has none."], "caution": "The crystal's structure or ground state is in some doubt; see the notes after the results.", "structure": {"cell": {"a": 5.972, "b": 6.147, "c": 10.403, "beta": 125}, "sites": [["Sr", "4e", 0.2356, 0.0495, 0.7489], ["Bi", "2a", 0, 0, 0], ["Am", "2d", 0.5, 0, 0.5], ["O", "4e", 0.1593, 0.1935, 0.4478], ["O", "4e", 0.2497, 0.7133, 0.4407], ["O", "4e", 0.366, 0.0428, 0.2604]], "relaxed_in": "r²SCAN", "starting_structure": "a guess, made by putting other elements into another crystal's structure, with its cell estimated from like compounds, by learned potentials and a fit to DFT's volumes"}, "values": {"electron_mass_mₑ": 2.9, "electron_masses_by_direction_mₑ": {"along c": 1.2, "along b": 4.3, "normal to the bc plane": "over 50"}, "electron_density_of_states_mass_mₑ": 4.4, "effective_density_of_conduction_states_at_300_K_per_cm3": 2.3e+20, "distance_to_the_next_conduction_band_of_its_spin_eV": 0.0, "hole_mass_mₑ": 2.7, "hole_masses_by_direction_mₑ": {"at 11° from c": 1.9, "along b": 2.6, "at 11° from the normal to the bc plane": 5.3}, "hole_density_of_states_mass_mₑ": 2.1, "effective_density_of_valence_states_at_300_K_per_cm3": 7.6e+19, "distance_to_the_next_valence_band_of_its_spin_eV": 0.04}, "ground_state": {"method": "r²SCAN", "program": "dft", "energy_above_hull_meV_per_atom": 0, "magnetic_order": "antiferromagnetic"}, "notes_on_the_results": {"notes": ["Electrons: 1.24 mₑ along c, 4.35 along b and 140 normal to the bc plane, with a harmonic mean of 2.88. Their density-of-states mass, with all bands and valleys, is 4.35 mₑ. At the edge's own wavevector, the next band of its spin lies 0.22 eV higher. Among the states within 0.1 eV of the edge, that vertical distance falls to zero.", "The magnetic cell is twice as large as the crystal's primitive cell. That folds the bands, so the next band can be the same one, brought from another wavevector.", "The remaining notes are on the crystal's structure and ground state.", "The ground state's band edges weren't searched for again with spin–orbit coupling, so its gap with that may be too wide."]}, "run_times": {"this_property": ["r²SCAN single point with band energies, 7 runs (40 atoms, 60 k-points, spin-polarised): from 2.1 min (bands at 33 k-points) to 9.0 min (bands at 160 k-points) on 16 vCPUs, summing to 42 min.", "BoltzTraP2, band interpolation and Boltzmann transport (40 atoms, 24 bands, 482 irreducible k-points): 7 s on 4 vCPUs (AMD EPYC).", "Together these used 11 vCPU-hours."]}}